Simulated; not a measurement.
{"series": "Wet etching by water, with 1 further water molecule: Si(OH)₃ bound to SiH₃ through a bridge", "what_changes": "the bridge", "about": "These values are gathered from the members' own records, and the series may have further members that aren't given here. A pair of members is compared in the methods that have both. The methods disagree on it if two put it in opposite orders, each by more than any stated margin, and it's otherwise too close to tell if one is within that margin. Signs are counted likewise. A percentage is null where the mean size is within the margin. Agreement between methods doesn't show that they're right.", "quantities": [{"quantity": "the free-energy barrier at 25 °C, in kJ/mol, as the largest rise from the separate reactants, their complex or an intermediate", "methods_and_checks": ["Each cluster is a free molecule, whose name gives the bond that breaks after a dash, or as atoms 1 and 2 of its SMILES, and one step's rate isn't a film's etch rate. The functionals' values are def2-TZVPD single points by PySCF 2.15.1, in SMD water unless another continuum is named, on B3LYP-D4's structures, which a learned potential proposed, and with B3LYP-D4's vibrations. Any CCSD(T) is Psi4 1.11's DLPNO, with MP2's correction to the basis limit and ωB97M-V's solvation. The separate reactants are the cluster alone, and the etchant with its waters, each at 1 mol/L but for water, which is pure. Every method's barrier is along the path whose top is the lowest found by ωB97M-V, though it may start from a minimum beside that path, and every method's highest free energy is on that same path, which needn't be the lowest by the other methods. These calculations missed their check against measurements. ωB97M-V's barriers are 13 kJ/mol (17%) off on average for molecules in water, and order 49 of 53 clearly different pairs rightly, but its differences are about as far off as the measured ones are large. Against films' etch rates it's 27 kJ/mol (30%) off for Si, Ge and their compounds, and 44 (54%) too low for metals' oxides. It orders only 24 of 35 clear pairs of films rightly, and wrongly makes nitride faster than silica in dilute HF, and Ge slower than Si in H₂O₂."], "members": [{"member": "Si(OH)₃–OSiH₃", "note": "Associative.", "ωB97M-V": 112.5, "PBE0-D3(BJ)": 109.2, "r²SCAN-D4": 100.1, "LC-ωPBE-D3(BJ)": 112.3, "CCSD(T)": 121.7, "ωB97M-V in C-PCM": 117.2}, {"member": "Si(OH)₃–NHSiH₃", "note": "Associative.", "ωB97M-V": 98.7, "PBE0-D3(BJ)": 91.6, "r²SCAN-D4": 80.8, "LC-ωPBE-D3(BJ)": 95.8, "CCSD(T)": 109.0, "ωB97M-V in C-PCM": 102.5}, {"member": "Si(OH)₃–CH₂SiH₃", "note": "Direct.", "ωB97M-V": 195.7, "PBE0-D3(BJ)": 187.8, "r²SCAN-D4": 179.5, "LC-ωPBE-D3(BJ)": 201.5, "CCSD(T)": 204.4, "ωB97M-V in C-PCM": 197.4}], "agreement": {"margin": 4.0, "all methods": {"on_each_member's_sign": {"agree": 3, "disagree": 0}, "on_each_pair's_order": {"agree": 3, "disagree": 0}}, "PBE0-D3(BJ) against ωB97M-V": {"on_each_member's_sign": {"agree": 3, "disagree": 0}, "on_each_pair's_order": {"agree": 3, "disagree": 0}, "mean_difference": -6.1, "mean_absolute_difference_as_percent_of_the_mean_size": 4.5, "mean_absolute_difference_in_changes_between_members_as_percent_of_their_mean_size": 4.7}, "r²SCAN-D4 against ωB97M-V": {"on_each_member's_sign": {"agree": 3, "disagree": 0}, "on_each_pair's_order": {"agree": 3, "disagree": 0}, "mean_difference": -15.5, "mean_absolute_difference_as_percent_of_the_mean_size": 11.4, "mean_absolute_difference_in_changes_between_members_as_percent_of_their_mean_size": 5.7}, "LC-ωPBE-D3(BJ) against ωB97M-V": {"on_each_member's_sign": {"agree": 3, "disagree": 0}, "on_each_pair's_order": {"agree": 3, "disagree": 0}, "mean_difference": 0.9, "mean_absolute_difference_as_percent_of_the_mean_size": 2.2, "mean_absolute_difference_in_changes_between_members_as_percent_of_their_mean_size": 9.0}, "CCSD(T) against ωB97M-V": {"on_each_member's_sign": {"agree": 3, "disagree": 0}, "on_each_pair's_order": {"agree": 3, "disagree": 0}, "mean_difference": 9.4, "mean_absolute_difference_as_percent_of_the_mean_size": 6.9, "mean_absolute_difference_in_changes_between_members_as_percent_of_their_mean_size": 1.6}, "ωB97M-V in C-PCM against ωB97M-V": {"on_each_member's_sign": {"agree": 3, "disagree": 0}, "on_each_pair's_order": {"agree": 3, "disagree": 0}, "mean_difference": 3.4, "mean_absolute_difference_as_percent_of_the_mean_size": 2.5, "mean_absolute_difference_in_changes_between_members_as_percent_of_their_mean_size": 3.1}}}, {"quantity": "the path's highest free energy above the separate reactants at 25 °C, in kJ/mol", "methods_and_checks": ["Each cluster is a free molecule, whose name gives the bond that breaks after a dash, or as atoms 1 and 2 of its SMILES, and one step's rate isn't a film's etch rate. The functionals' values are def2-TZVPD single points by PySCF 2.15.1, in SMD water unless another continuum is named, on B3LYP-D4's structures, which a learned potential proposed, and with B3LYP-D4's vibrations. Any CCSD(T) is Psi4 1.11's DLPNO, with MP2's correction to the basis limit and ωB97M-V's solvation. The separate reactants are the cluster alone, and the etchant with its waters, each at 1 mol/L but for water, which is pure. Every method's barrier is along the path whose top is the lowest found by ωB97M-V, though it may start from a minimum beside that path, and every method's highest free energy is on that same path, which needn't be the lowest by the other methods. These calculations missed their check against measurements. ωB97M-V's barriers are 13 kJ/mol (17%) off on average for molecules in water, and order 49 of 53 clearly different pairs rightly, but its differences are about as far off as the measured ones are large. Against films' etch rates it's 27 kJ/mol (30%) off for Si, Ge and their compounds, and 44 (54%) too low for metals' oxides. It orders only 24 of 35 clear pairs of films rightly, and wrongly makes nitride faster than silica in dilute HF, and Ge slower than Si in H₂O₂."], "members": [{"member": "Si(OH)₃–OSiH₃", "ωB97M-V": 112.5, "PBE0-D3(BJ)": 109.2, "r²SCAN-D4": 100.1, "LC-ωPBE-D3(BJ)": 112.3, "CCSD(T)": 121.7, "ωB97M-V in C-PCM": 117.2}, {"member": "Si(OH)₃–NHSiH₃", "ωB97M-V": 98.7, "PBE0-D3(BJ)": 91.6, "r²SCAN-D4": 80.8, "LC-ωPBE-D3(BJ)": 95.8, "CCSD(T)": 109.0, "ωB97M-V in C-PCM": 102.5}, {"member": "Si(OH)₃–CH₂SiH₃", "ωB97M-V": 195.7, "PBE0-D3(BJ)": 187.8, "r²SCAN-D4": 179.5, "LC-ωPBE-D3(BJ)": 201.5, "CCSD(T)": 204.4, "ωB97M-V in C-PCM": 197.4}], "agreement": {"margin": 4.0, "all methods": {"on_each_member's_sign": {"agree": 3, "disagree": 0}, "on_each_pair's_order": {"agree": 3, "disagree": 0}}, "PBE0-D3(BJ) against ωB97M-V": {"on_each_member's_sign": {"agree": 3, "disagree": 0}, "on_each_pair's_order": {"agree": 3, "disagree": 0}, "mean_difference": -6.1, "mean_absolute_difference_as_percent_of_the_mean_size": 4.5, "mean_absolute_difference_in_changes_between_members_as_percent_of_their_mean_size": 4.7}, "r²SCAN-D4 against ωB97M-V": {"on_each_member's_sign": {"agree": 3, "disagree": 0}, "on_each_pair's_order": {"agree": 3, "disagree": 0}, "mean_difference": -15.5, "mean_absolute_difference_as_percent_of_the_mean_size": 11.4, "mean_absolute_difference_in_changes_between_members_as_percent_of_their_mean_size": 5.7}, "LC-ωPBE-D3(BJ) against ωB97M-V": {"on_each_member's_sign": {"agree": 3, "disagree": 0}, "on_each_pair's_order": {"agree": 3, "disagree": 0}, "mean_difference": 0.9, "mean_absolute_difference_as_percent_of_the_mean_size": 2.2, "mean_absolute_difference_in_changes_between_members_as_percent_of_their_mean_size": 9.0}, "CCSD(T) against ωB97M-V": {"on_each_member's_sign": {"agree": 3, "disagree": 0}, "on_each_pair's_order": {"agree": 3, "disagree": 0}, "mean_difference": 9.4, "mean_absolute_difference_as_percent_of_the_mean_size": 6.9, "mean_absolute_difference_in_changes_between_members_as_percent_of_their_mean_size": 1.6}, "ωB97M-V in C-PCM against ωB97M-V": {"on_each_member's_sign": {"agree": 3, "disagree": 0}, "on_each_pair's_order": {"agree": 3, "disagree": 0}, "mean_difference": 3.4, "mean_absolute_difference_as_percent_of_the_mean_size": 2.5, "mean_absolute_difference_in_changes_between_members_as_percent_of_their_mean_size": 3.1}}}, {"quantity": "the free energy of the whole reaction with the neutral reagent, between separate molecules with no explicit water at 25 °C, in kJ/mol", "methods_and_checks": ["Each cluster is a free molecule, whose name gives the bond that breaks after a dash, or as atoms 1 and 2 of its SMILES, and one step's rate isn't a film's etch rate. The functionals' values are def2-TZVPD single points by PySCF 2.15.1, in SMD water unless another continuum is named, on B3LYP-D4's structures, which a learned potential proposed, and with B3LYP-D4's vibrations. Any CCSD(T) is Psi4 1.11's DLPNO, with MP2's correction to the basis limit and ωB97M-V's solvation. The separate reactants are the cluster alone, and the etchant with its waters, each at 1 mol/L but for water, which is pure.", "Against eight measured equilibria, ωB97M-V's net reactions are 28 kJ/mol (109%) too favourable for the four in which HF replaces a borate's OH, and 6 (47%) off on average for the rest."], "members": [{"member": "Si(OH)₃–OSiH₃", "ωB97M-V": 4.7, "PBE0-D3(BJ)": 5.0, "r²SCAN-D4": 3.9, "LC-ωPBE-D3(BJ)": 6.6, "CCSD(T)": 7.1, "ωB97M-V in C-PCM": 5.4}, {"member": "Si(OH)₃–NHSiH₃", "ωB97M-V": -37.4, "PBE0-D3(BJ)": -35.2, "r²SCAN-D4": -40.4, "LC-ωPBE-D3(BJ)": -33.6, "CCSD(T)": -36.3, "ωB97M-V in C-PCM": -41.5}, {"member": "Si(OH)₃–CH₂SiH₃", "ωB97M-V": -95.7, "PBE0-D3(BJ)": -90.2, "r²SCAN-D4": -100.4, "LC-ωPBE-D3(BJ)": -89.5, "CCSD(T)": -96.1, "ωB97M-V in C-PCM": -101.7}], "agreement": {"margin": 4.0, "all methods": {"on_each_member's_sign": {"agree": 2, "disagree": 0, "too_close_to_tell": 1}, "on_each_pair's_order": {"agree": 3, "disagree": 0}}, "PBE0-D3(BJ) against ωB97M-V": {"on_each_member's_sign": {"agree": 3, "disagree": 0}, "on_each_pair's_order": {"agree": 3, "disagree": 0}, "mean_difference": 2.67, "mean_absolute_difference_as_percent_of_the_mean_size": 5.8, "mean_absolute_difference_in_changes_between_members_as_percent_of_their_mean_size": 5.2}, "r²SCAN-D4 against ωB97M-V": {"on_each_member's_sign": {"agree": 2, "disagree": 0, "too_close_to_tell": 1}, "on_each_pair's_order": {"agree": 3, "disagree": 0}, "mean_difference": -2.83, "mean_absolute_difference_as_percent_of_the_mean_size": 6.2, "mean_absolute_difference_in_changes_between_members_as_percent_of_their_mean_size": 3.9}, "LC-ωPBE-D3(BJ) against ωB97M-V": {"on_each_member's_sign": {"agree": 3, "disagree": 0}, "on_each_pair's_order": {"agree": 3, "disagree": 0}, "mean_difference": 3.97, "mean_absolute_difference_as_percent_of_the_mean_size": 8.6, "mean_absolute_difference_in_changes_between_members_as_percent_of_their_mean_size": 4.3}, "CCSD(T) against ωB97M-V": {"on_each_member's_sign": {"agree": 3, "disagree": 0}, "on_each_pair's_order": {"agree": 3, "disagree": 0}, "mean_difference": 1.03, "mean_absolute_difference_as_percent_of_the_mean_size": 2.8, "mean_absolute_difference_in_changes_between_members_as_percent_of_their_mean_size": 2.8}, "ωB97M-V in C-PCM against ωB97M-V": {"on_each_member's_sign": {"agree": 3, "disagree": 0}, "on_each_pair's_order": {"agree": 3, "disagree": 0}, "mean_difference": -3.13, "mean_absolute_difference_as_percent_of_the_mean_size": 7.8, "mean_absolute_difference_in_changes_between_members_as_percent_of_their_mean_size": 6.7}}}]}